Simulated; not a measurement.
{"formula": "Rh2HfAl", "space_group": "Fm-3m", "property": "relaxed structure and formation energy", "method": {"name": "r²SCAN", "program": "dft", "known_error": "On alloys and other crystals with few anions or none in our tests, it missed measured formation enthalpies by 0.05 eV per atom and volumes by 1.5% on average. Its competing phases and elements may have used any of our builds. Put on one zero, their energies agreed within 0.13 meV per atom in nine of ten, but about one magnetic run in fifty ended in another state."}, "notes": ["A learned potential took the relaxation's first steps, and DFT finished it. No distortion of lower symmetry was looked for, except any that an order of spins or orbitals brings, so the crystal may be unstable against one.", "The values with spin–orbit coupling rest on a further run, with no atom moved and the spins started along c. All the others leave it out.", "The hull is built from a list of measured and predicted phases of these elements, in the same method. Most of those were relaxed by a learned potential and then loosely by DFT, which in a few left the potential's cell as it was.", "In our tests the cohesive energies of 22 transition metals missed by 0.4 eV per atom on average, and a compound carries its elements' errors in proportion.", "The states at the Fermi level are averaged over about 0.1 eV.", "The formation energy is relative to fcc Rh, hcp Hf and fcc Al.", "The relaxed crystal is itself among the listed phases, one from the Materials Project."], "caution": "Some of these results are doubtful; see the notes after them.", "values": {"formation_energy_eV_per_atom": -1.074, "energy_above_hull_meV_per_atom": 20, "cohesive_energy_eV_per_atom": 6.28, "band_gap_eV": 0.0, "states_at_fermi_level_per_eV_per_atom": 0.71, "unenhanced_sommerfeld_coefficient_mJ_per_K2_per_mol_of_atoms": 1.68, "density_g_per_cm3": 11.12, "volume_Å3_per_atom": 15.35, "magnetic_order": "ferromagnetic", "kind_of_order_is_decided_in_this_method": false, "net_moment_μB_per_formula_unit": 0.29, "formation_energy_with_spin_orbit_eV_per_atom": -1.078, "band_gap_with_spin_orbit_eV": 0.0, "dimensions_of_bonding": 3, "is_polar": false, "nearest_neighbours_Å": {"Rh–Al": 2.71, "Rh–Hf": 2.71}, "neighbours": {"Rh": "4 Al at 2.71 Å, 4 Hf at 2.71 Å and 6 Rh at 3.13 Å", "Hf": "8 Rh at 2.71 Å and 6 Al at 3.13 Å", "Al": "8 Rh at 2.71 Å and 6 Hf at 3.13 Å"}, "lowest_mixture_of_other_formulas": [{"formula": "RhAl", "space_group": "Pm-3m", "share_of_atoms": 0.5, "formation_energy_eV_per_atom": -1.167, "structure_is_from": "the Materials Project"}, {"formula": "HfRh", "space_group": "Cmcm", "share_of_atoms": 0.5, "formation_energy_eV_per_atom": -0.946, "structure_is_by_analogy": true}], "energy_above_that_mixture_meV_per_atom": -18}, "structure": {"cell": {"a": 6.262}, "sites": [["Rh", "8c", 0.25, 0.25, 0.25], ["Hf", "4a", 0, 0, 0], ["Al", "4b", 0.5, 0.5, 0.5]], "relaxed_in": "r²SCAN", "before_relaxation": {"source": "a calculated one from the Materials Project", "space_group": "Fm-3m", "cell": {"a": 6.255}, "sites": [["Rh", "8c", 0.25, 0.25, 0.25], ["Hf", "4a", 0, 0, 0], ["Al", "4b", 0.5, 0.5, 0.5]]}}, "notes_on_the_results": {"notes": ["In a separate calculation of its elastic constants at 0 K, a strain lowered the structure's energy, so it came out mechanically unstable. These values are for it undistorted.", "The crystal lies 20 meV per atom above another structure of this formula, one from OQMD in space group I4/mmm. That structure has a formation energy of −1.094 eV per atom and 15.3 Å³ per atom, and is listed with 4 atoms in its primitive cell. On its own mesh of k-points, that structure's gap is zero in r²SCAN.", "The magnetic order is undecided, since the lowest states are too close to rank with confidence. DFT often gives a metal weak moments that the real one lacks, so this one's may not be real.", "Its states at the Fermi level have no value with spin–orbit coupling, since the ground state and the further runs with it and without it don't all have the same net moment, which may or may not be the coupling's doing.", "The moments vanish in a run with spin–orbit coupling, so the magnetic order that is given may exist only without it."]}, "run_times": {"relaxation_and_ground_state": ["The learned potential PET-MAD, first guess at the structure, which DFT may not use (4 atoms): 11 s on 4 vCPUs (AMD EPYC).", "r²SCAN single point, 10 runs: from 3 s (4 atoms, 9×9×9 k-mesh, light settings) to 34 s (8 atoms, 512 k-points, spin-polarised, light settings) on 4 vCPUs (AMD EPYC), summing to 1.8 min.", "r²SCAN relaxation, 2 runs (4 atoms): 6 s (9×9×9 k-mesh, 4 steps) and 9 s (15×15×15 k-mesh, 2 steps) on 4 vCPUs (AMD EPYC).", "r²SCAN relaxation (4 atoms, 15×15×15 k-mesh, spin-polarised, 4 steps): 9 s on 16 vCPUs (AMD EPYC).", "r²SCAN single point with band energies (4 atoms, 15×15×15 k-mesh, bands at 132 k-points, spin-polarised): 15 s on 4 vCPUs (AMD EPYC).", "r²SCAN single point with density of states (4 atoms, 13×13×13 k-mesh, spin-polarised): 9 s on 4 vCPUs (AMD EPYC).", "r²SCAN+SOC single point with density of states (4 atoms, 13×13×13 k-mesh): 24 s on 16 vCPUs (AMD EPYC).", "Together these used 19 vCPU-minutes."]}}